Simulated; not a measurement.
{"film": "organosilicate glass (SiCOH) with two methyl groups to three Si", "guest": "Mn", "charge": "+1", "method": "Plane-wave PAW DFT in our DFT code, at Γ, in fixed periodic cells with one added atom of the guest. Many starts were proposed by a learned potential, and r²SCAN found every structure here, with a cutoff of 330 eV, coarse grids and a held total spin. Energies are single points at those structures, with a free spin and the program's search for lower electronic states, in r²SCAN, r²SCAN+rVV10 and PBEsol at 570 eV, and in HSE06 and DD-PBE0 at 510 eV. (The cutoffs are smooth, and the program's warnings quote their upper ends, 10% higher.) Another method may prefer another site, spin or path than r²SCAN's. DD-PBE0 is PBE0 with 1/ε∞ of exact exchange, here 0.48. A full shell with a wide gap was tested for a magnetic state only in r²SCAN. There is no spin–orbit coupling, and no thermal or zero-point term. A cell's highest filled and lowest empty Kohn–Sham levels are given where they lie at the guest, shifted for its images, which can put them outside the gap.", "cells": "The film is modelled by 5 periodic cells, with no surface, which were chosen from 12 for a low energy and a wide gap. Each was built from chosen groups, with no dangling bond, by Wooten, Winer and Weaire's bond switching on our own rough springs, at a chosen 1.45 g/cm³, so its chemistry is assumed, and a deposited film has more defects. The learned potential PET-MAD-S 1.6 then relaxed each, with or without a brief anneal, and kept whichever of 50 or more local disturbances lowered it, and r²SCAN+rVV10 relaxed it to zero stress. This record uses 4 of them.", "check_against_measurements": "This film and charge haven't been checked. In the method's main check, which it missed, singly charged ions' barriers in SiO₂ and As₂Se₃ were about a quarter too low. Six looser comparisons were from 56% too low to 31% too high, and four disputed or doubtful measurements were missed by factors of 2 to 9.", "known_errors": "Cells' barriers scatter by a median 21% of their mean. A missed chain leaves a barrier too high, and a missed site too low. Searched twice as hard from another seed, 11 barriers under 2.8 eV moved by a mean of 7% (37% at worst). Higher ones are usually too high: 11 moved by a mean of 12% (39% at worst), mostly downwards. The RPA, at r²SCAN's structures, differed from 113 full shells' barriers by a mean of 4%, and VASP's r²SCAN from 14 barriers by 1%. In cells four times as large, 9 barriers at charge +1 moved by a mean of 1.4%, and 3 other saddles weren't found again. Real films have rarer and deeper traps, and other defects, than a few small cells do.", "film_alone": {"atoms_in_a_cell": {"Si": 27, "C": 18, "O": 45, "H": 54}, "density_g_per_cm3": 1.6, "r²SCAN_permittivity_at_Γ_as_a_median_of_three_cells": {"static": 3.08, "optical": 2.09}, "gap_at_Γ_eV": {"r²SCAN": 6.3, "r²SCAN+rVV10": 6.16, "PBEsol": 5.66, "HSE06": 7.13, "DD-PBE0": 9.95}}, "definitions": "A cell's barrier is the highest top on the lowest chain of hops found that takes the guest from its lowest site to a site at least 10 Å away, and counts from the lowest site. The search, in r²SCAN, pulled the guest from the low sites in many directions, ran elastic bands between some of them, converged the saddles that mattered, and relaxed to both sides of each. The other methods were run only at the first site and r²SCAN's one or two highest tops, so they can miss their own highest. It's that atom's own barrier, with no field and no other defect. The charge is the whole cell's, and the barrier has no correction for its images. The film's strain energy is that of its atoms as they stand, with the guest taken away, over the untouched film. Its lasting change compares the last site with the first, each emptied and relaxed. Two of the film's atoms count as bonded up to 0.33 Å over their covalent radii's sum, unless both are Si, Ge, B or P and they share two or more N, O or C neighbours. A bond is listed as broken or made only if their distance also changes by over 0.5 Å, and a metal's contacts with metals, Si or Ge aren't listed.", "this_charge's_mean_energy_over_the_stablest_at_mid-gap_eV": {"r²SCAN": 0.06, "HSE06": 0.11}, "mean_barrier_eV": {"r²SCAN": 0.78, "r²SCAN+rVV10": 0.8, "PBEsol": 0.73, "HSE06": 0.71, "DD-PBE0": 0.75}, "methods_spread_percent_of_r²SCAN's": 12, "methods_agree_on_the_cells'_order": true, "rates": {"about": "log₁₀ of the rate a second of such a move, from each method's mean barrier, with an assumed prefactor of 10¹³ a second, no field, and the film and the charge unchanged. An error of 0.2 eV is 1.5 powers of ten at 400 °C.", "100 °C": {"r²SCAN": 2.5, "r²SCAN+rVV10": 2.2, "PBEsol": 3.1, "HSE06": 3.4, "DD-PBE0": 2.9, "r²SCAN's_slowest_and_fastest_cells": [-0.7, 4.0]}, "400 °C": {"r²SCAN": 7.2, "r²SCAN+rVV10": 7.0, "PBEsol": 7.5, "HSE06": 7.7, "DD-PBE0": 7.4, "r²SCAN's_slowest_and_fastest_cells": [5.4, 8.0]}}, "by_cell": {"cell 1": {"search": "179 pulls and 6 bands met 96 sites and 21 converged saddles, in 8,813 force calls, of which the last 3,727 gained little or nothing.", "barrier_eV": {"r²SCAN": 1.02, "r²SCAN+rVV10": 1.02, "PBEsol": 0.88, "HSE06": 0.88, "DD-PBE0": 0.94}, "r²SCAN": {"lowest_site": {"film's_bonds_changed": {"broken": {"C–H": 1}}, "neighbours_Å": "H 1.57, C 2.01, O 2.22, O 2.31, O 2.33, O 2.46", "guest's_Bader_charge_e": 1.39, "cell's_moment_μB": 4.0, "guest's_Hirshfeld_moment_μB": 3.97, "highest_filled_level": {"over_the_film's_valence_edge_eV": 0.27, "share_on_the_guest": 0.53}, "lowest_empty_level": {"over_the_film's_valence_edge_eV": 3.55, "share_on_the_guest": 0.33}, "film's_strain_energy_eV": 5.4, "atoms_within_3.6_Å_of_the_guest_xyz": "H 1.21 0.90 -0.44; C -0.87 1.11 -1.43; O -1.11 0.42 1.88; O 1.23 -0.32 1.93; O 0.52 -2.09 -0.90; H -1.91 0.74 -1.38; O -1.79 -1.69 -0.03; H -0.44 0.70 -2.35; Si 0.04 0.08 3.03; Si -0.81 -2.96 -0.44; H 3.05 -0.30 -1.41; H 1.95 -0.32 -2.78; Si -0.86 2.95 -1.54; Si -2.70 0.83 2.04; Si 1.96 -2.49 -1.66"}, "highest_top": {"distance_from_the_lowest_site_Å": 9.8, "film's_bonds_changed_since_then": {"made": {"C–H": 1}}, "neighbours_Å": "O 2.12, O 2.13, O 2.15", "guest's_Bader_charge_e": 0.98, "cell's_moment_μB": 4.0, "guest's_Hirshfeld_moment_μB": 3.91, "highest_filled_level": {"over_the_film's_valence_edge_eV": 3.38, "share_on_the_guest": 0.64}, "film's_strain_energy_eV": 0.8, "atoms_within_3.6_Å_of_the_guest_xyz": "O 2.09 0.02 -0.39; O -0.75 -0.46 1.94; O -0.82 -1.69 -1.06; H 0.59 2.18 0.51; Si -2.17 -0.69 -1.31; H 0.07 2.35 -1.20; O -2.65 -0.30 0.21; O 1.67 0.47 2.13; C -0.02 2.76 -0.19; H -1.07 2.74 0.12; Si 2.74 -0.29 1.14; Si -2.32 -0.95 1.67; Si 0.33 0.21 3.03; Si 2.40 -0.50 -1.92; O -2.05 0.47 -2.42; O 1.56 -1.87 -2.14; Si 0.11 -2.59 -2.07; H 1.86 -2.57 1.36; O 1.86 0.66 -2.89"}, "hops": [{"top_eV": 0.96, "neighbours_at_the_top_Å": "H 1.61, O 2.19, O 2.20, O 2.36", "next_site_eV": 0.58, "neighbours_there_Å": "H 1.57, C 2.01, O 2.15, O 2.19, O 2.30", "guest_moves_Å": 3.3, "film's_largest_move_Å": 1.7, "lesser_sites_passed": 1}, {"top_eV": 0.95, "neighbours_at_the_top_Å": "H 1.58, C 1.99, O 2.09, O 2.13", "next_site_eV": 0.27, "neighbours_there_Å": "H 1.58, C 2.06, O 2.19, O 2.23, O 2.35", "guest_moves_Å": 4.0, "film's_largest_move_Å": 3.7, "lesser_sites_passed": 1}, {"top_eV": 0.64, "neighbours_at_the_top_Å": "H 1.62, O 2.19, O 2.26, O 2.28", "next_site_eV": 0.39, "neighbours_there_Å": "O 2.10, O 2.12, O 2.22", "guest_moves_Å": 0.7, "film's_largest_move_Å": 2.2}, {"top_eV": 0.86, "neighbours_at_the_top_Å": "H 1.82, O 2.16, O 2.30, O 2.49, O 2.52, Si 2.56, O 2.58", "next_site_eV": 0.66, "neighbours_there_Å": "H 1.71, O 2.12, O 2.21, O 2.24", "guest_moves_Å": 2.2, "film's_largest_move_Å": 0.7}, {"top_eV": 0.89, "neighbours_at_the_top_Å": "H 1.76, H 2.03, O 2.11, O 2.40, O 2.64", "next_site_eV": 0.66, "neighbours_there_Å": "H 1.78, O 2.09, H 2.12, O 2.14", "guest_moves_Å": 1.4, "film's_largest_move_Å": 1.9, "lesser_sites_passed": 2}, {"top_eV": 1.02, "neighbours_at_the_top_Å": "O 2.12, O 2.13, O 2.15", "next_site_eV": 0.85, "neighbours_there_Å": "O 2.06, O 2.07, O 2.08, O 2.59", "guest_moves_Å": 1.6, "film's_largest_move_Å": 1.4}], "film's_bonds_changed_at_the_end": {"made": {"C–H": 1}}, "lasting_change_in_the_film_eV": 0.0}}, "cell 2": {"search": "132 pulls and 6 bands met 34 sites and 11 converged saddles, in 4,880 force calls, of which the last 3,657 gained little or nothing.", "barrier_eV": {"r²SCAN": 0.66, "r²SCAN+rVV10": 0.67, "PBEsol": 0.62, "HSE06": 0.62, "DD-PBE0": 0.69}, "r²SCAN": {"lowest_site": {"film's_bonds_changed": "none", "neighbours_Å": "O 2.25, O 2.26, O 2.41", "guest's_Bader_charge_e": 0.93, "cell's_moment_μB": 6.0, "guest's_Hirshfeld_moment_μB": 5.44, "highest_filled_level": {"over_the_film's_valence_edge_eV": 2.14, "share_on_the_guest": 0.58}, "lowest_empty_level": {"over_the_film's_valence_edge_eV": 3.76, "share_on_the_guest": 0.9}, "film's_strain_energy_eV": 0.64, "atoms_within_3.6_Å_of_the_guest_xyz": "O 1.59 -1.51 -0.47; O -1.81 -1.19 0.65; O -0.13 -0.47 2.36; H 2.40 1.06 1.16; Si -1.76 -0.78 2.26; H 2.87 1.16 -0.54; C 3.11 0.69 0.41; Si 1.22 -2.42 -1.82; Si 3.05 -1.15 0.26; O -1.44 -0.82 -2.85; O -0.17 -3.12 -1.46; H -1.89 2.93 0.15; O 1.06 -1.40 -3.04; O -0.57 2.38 -2.57; H -2.35 1.61 2.12; H 0.70 3.53 -0.16"}, "highest_top": {"distance_from_the_lowest_site_Å": 2.9, "film's_bonds_changed_since_then": "none", "neighbours_Å": "O 2.16, O 2.25", "guest's_Bader_charge_e": 0.93, "cell's_moment_μB": 6.0, "guest's_Hirshfeld_moment_μB": 5.47, "highest_filled_level": {"over_the_film's_valence_edge_eV": 1.6, "share_on_the_guest": 0.53}, "lowest_empty_level": {"over_the_film's_valence_edge_eV": 3.28, "share_on_the_guest": 0.89}, "film's_strain_energy_eV": 0.79, "atoms_within_3.6_Å_of_the_guest_xyz": "O 0.65 -0.27 -2.04; O -1.78 0.06 -1.38; H -0.77 1.36 1.91; H 1.09 -1.20 2.17; H 2.36 -1.11 0.93; Si -0.87 -0.26 -2.75; C 2.05 -1.61 1.85; C -0.41 2.14 2.59; H -3.06 0.68 1.40; Si 2.22 -0.65 -2.61; H 0.55 1.81 3.00; Si -3.41 0.28 -0.98"}, "hops": [{"top_eV": 0.66, "neighbours_at_the_top_Å": "O 2.16, O 2.25", "next_site_eV": 0.2, "neighbours_there_Å": "O 2.25, O 2.33", "guest_moves_Å": 4.8, "film's_largest_move_Å": 1.1}, {"top_eV": 0.4, "neighbours_at_the_top_Å": "O 2.29, O 2.29, O 2.58", "next_site_eV": 0.22, "neighbours_there_Å": "O 2.25, O 2.34, O 2.35", "guest_moves_Å": 2.9, "film's_largest_move_Å": 1.2}, {"top_eV": 0.37, "neighbours_at_the_top_Å": "O 2.22, O 2.50", "next_site_eV": 0.05, "neighbours_there_Å": "O 2.26, O 2.38", "guest_moves_Å": 3.9, "film's_largest_move_Å": 1.4, "lesser_sites_passed": 1}], "film's_bonds_changed_at_the_end": "none", "lasting_change_in_the_film_eV": 0.0}}, "cell 3": {"search": "123 pulls and 7 bands met 66 sites and 13 converged saddles, in 6,656 force calls, of which the last 3,849 gained little or nothing.", "barrier_eV": {"r²SCAN": 0.72, "r²SCAN+rVV10": 0.74, "PBEsol": 0.7, "HSE06": 0.67, "DD-PBE0": 0.72}, "r²SCAN": {"lowest_site": {"film's_bonds_changed": "none", "neighbours_Å": "O 2.31, O 2.33, O 2.36", "guest's_Bader_charge_e": 0.91, "cell's_moment_μB": 6.0, "guest's_Hirshfeld_moment_μB": 5.52, "highest_filled_level": {"over_the_film's_valence_edge_eV": 1.9, "share_on_the_guest": 0.62}, "lowest_empty_level": {"over_the_film's_valence_edge_eV": 3.65, "share_on_the_guest": 0.91}, "film's_strain_energy_eV": 0.67, "atoms_within_3.6_Å_of_the_guest_xyz": "O -0.97 -1.37 -1.59; O -2.12 -0.80 0.53; O -0.50 1.78 -1.47; H -0.16 2.34 1.69; O 1.67 0.81 -2.39; H 0.55 -2.65 1.39; Si -2.31 -1.85 -0.74; Si 0.25 1.39 -2.89; Si -0.25 3.22 -0.63; C -0.80 3.00 1.11; H -1.82 2.62 1.16; H 1.07 -3.30 -0.17; Si -2.72 -0.77 2.09; Si -0.55 -1.38 -3.19; O -1.46 -1.13 3.02"}, "highest_top": {"distance_from_the_lowest_site_Å": 3.5, "film's_bonds_changed_since_then": "none", "neighbours_Å": "O 2.30, O 2.53", "guest's_Bader_charge_e": 0.92, "cell's_moment_μB": 6.0, "guest's_Hirshfeld_moment_μB": 5.61, "highest_filled_level": {"over_the_film's_valence_edge_eV": 0.93, "share_on_the_guest": 0.63}, "lowest_empty_level": {"over_the_film's_valence_edge_eV": 2.8, "share_on_the_guest": 0.94}, "film's_strain_energy_eV": 0.64, "atoms_within_3.6_Å_of_the_guest_xyz": "O 1.20 1.90 -0.50; O -1.68 -0.15 -1.88; H -1.87 -1.62 1.08; O 0.44 -1.44 -2.51; Si 0.38 2.40 -1.86; Si -0.50 -0.23 -3.03; O 0.36 1.14 -2.87; O -1.08 2.70 -1.29; H 1.60 1.47 2.53; H -2.50 -0.61 2.41; C -2.38 -1.64 2.06; Si 1.92 2.97 0.62"}, "hops": [{"top_eV": 0.72, "neighbours_at_the_top_Å": "O 2.30, O 2.53", "next_site_eV": 0.44, "neighbours_there_Å": "O 2.25, O 2.28", "guest_moves_Å": 5.4, "film's_largest_move_Å": 0.6}, {"top_eV": 0.71, "neighbours_at_the_top_Å": "O 2.31, O 2.42", "next_site_eV": 0.15, "neighbours_there_Å": "O 2.31, O 2.44, O 2.64", "guest_moves_Å": 6.8, "film's_largest_move_Å": 1.0, "lesser_sites_passed": 1}, {"top_eV": 0.23, "neighbours_at_the_top_Å": "O 2.32, O 2.44, O 2.55", "next_site_eV": 0.14, "neighbours_there_Å": "O 2.31, O 2.43, O 2.49", "guest_moves_Å": 0.2, "film's_largest_move_Å": 1.8}, {"top_eV": 0.63, "top_is": "a site with next to no barrier beside it", "neighbours_at_the_top_Å": "O 2.28, O 2.43, O 2.56", "next_site_eV": 0.63, "neighbours_there_Å": "O 2.28, O 2.43, O 2.56", "guest_moves_Å": 3.6, "film's_largest_move_Å": 3.0, "lesser_sites_passed": 1}], "film's_bonds_changed_at_the_end": "none", "lasting_change_in_the_film_eV": -0.06}}, "cell 4": {"search": "246 pulls and 11 bands met 53 sites and 13 converged saddles, in 8,418 force calls, of which the last 3,844 gained little or nothing.", "barrier_eV": {"r²SCAN": 0.74, "r²SCAN+rVV10": 0.79, "PBEsol": 0.72, "HSE06": 0.67, "DD-PBE0": 0.66}, "r²SCAN": {"lowest_site": {"film's_bonds_changed": "none", "neighbours_Å": "O 2.24, O 2.32, O 2.49, O 2.50", "guest's_Bader_charge_e": 0.93, "cell's_moment_μB": 6.0, "guest's_Hirshfeld_moment_μB": 5.4, "highest_filled_level": {"over_the_film's_valence_edge_eV": 2.38, "share_on_the_guest": 0.58}, "lowest_empty_level": {"over_the_film's_valence_edge_eV": 3.96, "share_on_the_guest": 0.91}, "film's_strain_energy_eV": 0.64, "atoms_within_3.6_Å_of_the_guest_xyz": "O 0.26 0.19 2.22; O -1.53 -1.74 0.24; O 0.79 -2.31 -0.47; O 2.45 -0.50 0.11; O -2.78 0.35 1.14; Si -0.74 -2.86 -0.70; O 2.25 2.04 -0.35; Si 2.32 -1.86 -0.80; O 0.52 2.77 1.48; Si -0.02 1.81 2.64; H -0.60 2.83 -1.39; Si -2.99 -1.23 0.83; Si 3.33 0.91 0.06; Si 1.28 3.27 0.12; Si 0.36 -1.04 3.36"}, "highest_top": {"distance_from_the_lowest_site_Å": 4.5, "film's_bonds_changed_since_then": "none", "neighbours_Å": "O 2.19, O 2.22", "guest's_Bader_charge_e": 0.9, "cell's_moment_μB": 6.0, "guest's_Hirshfeld_moment_μB": 5.51, "highest_filled_level": {"over_the_film's_valence_edge_eV": 1.34, "share_on_the_guest": 0.58}, "lowest_empty_level": {"over_the_film's_valence_edge_eV": 3.2, "share_on_the_guest": 0.9}, "film's_strain_energy_eV": 0.99, "atoms_within_3.6_Å_of_the_guest_xyz": "O 1.02 -1.91 0.33; O 2.17 0.25 0.41; H 0.65 2.11 -1.57; H -1.82 -1.55 1.43; H -2.04 -1.94 -0.30; Si 2.58 -1.36 0.64; C -1.74 -2.33 0.67; C 1.27 2.63 -0.83; H 0.64 2.97 0.00; H -2.40 1.24 -1.41; Si -0.08 -3.12 0.70; Si 2.73 1.65 -0.30"}, "hops": [{"top_eV": 0.18, "neighbours_at_the_top_Å": "O 2.23, O 2.38, O 2.61", "next_site_eV": 0.09, "neighbours_there_Å": "O 2.26, O 2.30, O 2.36", "guest_moves_Å": 1.6, "film's_largest_move_Å": 1.1}, {"top_eV": 0.74, "neighbours_at_the_top_Å": "O 2.19, O 2.22", "next_site_eV": 0.4, "neighbours_there_Å": "O 2.31, O 2.31, O 2.53", "guest_moves_Å": 4.6, "film's_largest_move_Å": 1.8, "lesser_sites_passed": 1}, {"top_eV": 0.61, "neighbours_at_the_top_Å": "O 2.18, O 2.28", "next_site_eV": 0.0, "neighbours_there_Å": "O 2.32, O 2.40, O 2.44", "guest_moves_Å": 6.2, "film's_largest_move_Å": 1.9, "lesser_sites_passed": 6}, {"top_eV": 0.12, "top_is": "the highest point of a pull or a band, as no saddle converged", "neighbours_at_the_top_Å": "O 2.35, O 2.44", "next_site_eV": 0.04, "neighbours_there_Å": "O 2.38, O 2.41", "guest_moves_Å": 2.6, "film's_largest_move_Å": 1.8}], "film's_bonds_changed_at_the_end": "none", "lasting_change_in_the_film_eV": 0.0}}}, "run_times": ["further relaxations at one charge, in r²SCAN at the searches' cutoff, in our DFT code, 4 runs (145 atoms): 129 to 208 s each on one H100.", "a stretch of the search for hops, in r²SCAN at the searches' cutoff, in our DFT code, 4 runs (145 atoms): 1,040 to 2,210 s each on one H100.", "single points in r²SCAN, with the search for lower states, in our DFT code, 12 runs (144 to 145 atoms): 96 to 638 s each on 8 vCPUs (AMD EPYC 9755).", "single points in r²SCAN, then r²SCAN+rVV10, then PBEsol, with the search for lower states, in our DFT code, 11 runs (145 atoms): 195 to 305 s each on 8 vCPUs (AMD EPYC 9755).", "single points in HSE06, then DD-PBE0, with the search for lower states, in our DFT code, 11 runs (145 atoms): 32 to 69 s each on one H100.", "relaxations of the film with the guest taken out, in r²SCAN at the searches' cutoff, in our DFT code, 4 runs (144 atoms): 203 to 336 s each on 4 vCPUs (AMD EPYC 9755)."]}